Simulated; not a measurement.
{"formula": "Eu2Cd2As3", "space_group": "C2/m", "property": "optical response and colour of a metal", "method": {"name": "r²SCAN+rVV10", "program": "dft", "known_error": "In our tests on 21 metals, its reflectance near 633 nm missed the measured one by 4 percentage points in the median, but by 19 to 28 in copper, TiN and AuAl₂, and in an earlier test by 38 in VN."}, "notes": ["The spectrum is that of independent particles, without local fields or spin–orbit coupling. The free electrons' damping isn't calculated, but taken as 0.1 eV. The transitions between bands are smeared by 0.1 eV, and their lifetimes, which would smooth peaks and dips, are left out.", "A reflectance is a flat surface's at normal incidence, and the colour is that of its mirror reflection in daylight. They and ε are means over polarisations. The film is free-standing and has that mean ε, and the sunlight is AM1.5G. The sphere is far smaller than the wavelength, and a value for a range is a mean over photon energy.", "These are the figures of the magnetic order that is given, and can change much with that order. The plasma energy and colour can be far off if the moments are false. r²SCAN+rVV10 misplaces the f levels of Eu, so the transitions from or to them are unreliable.", "The remaining notes are on the crystal's structure and ground state.", "r²SCAN can make the volume of a compound of divalent Eu 5% too small."], "caution": "The crystal's structure or ground state is in some doubt; see the notes after the results.", "structure": {"cell": {"a": 16.051, "b": 4.386, "c": 12.2, "beta": 126.2}, "sites": [["Eu", "4i", 0.1041, 0, 0.4519], ["Eu", "4i", 0.23, 0, 0.8274], ["Cd", "4i", 0.0918, 0, 0.1606], ["Cd", "4i", 0.4517, 0, 0.1836], ["As", "4i", 0.1293, 0, 0.9744], ["As", "4i", 0.3378, 0, 0.6798], ["As", "4i", 0.4167, 0, 0.3791]], "relaxed_in": "r²SCAN+rVV10", "starting_structure": "a measured one from the Crystallography Open Database"}, "values": {"unscreened_plasma_energy_of_free_electrons_eV": null, "polarisation_of_plasmon_and_onset": "none, as they are those of the mean ε", "lowest_plasmon_eV": null, "interband_onset_eV": null, "reflectance_percent": {"450 nm": 40, "550 nm": 37, "633 nm": 36, "650 nm": 36}, "permittivity_at_633_nm": {"ε1": 12, "ε2": 7.7}, "interband_ε2": {"0.5 eV": 15, "0.75 eV": 9.1, "1 eV": 7.7, "1.25 eV": 4.4, "1.5 eV": 4.9, "2 eV": 7.7, "3 eV": 12, "5 eV": 9.6}, "colour_CIELAB": {"L*": 67, "a*": 0, "b*": -3, "C*": 3}, "sunlight_absorbed_by_an_opaque_piece_percent": 64, "daylight_through_a_10_nm_film_percent": 40, "width_of_hyperbolic_range_eV": 0.0, "absorption_of_a_small_sphere_in_water_um2_per_um3": {"400 to 700 nm": 7.5, "700 to 1350 nm": 3.3}, "mean_interband_ε2_from_800_to_2500_nm": 7.7}, "ground_state": {"method": "r²SCAN+rVV10", "program": "dft", "energy_above_hull_meV_per_atom": 6, "magnetic_order": "ferromagnetic", "kind_of_order_is_decided_in_this_method": false}, "notes_on_the_results": {"notes": ["In this method it is a semimetal, whose few free carriers depend on how the Fermi level is smeared. Their plasma energy comes out about 0.9 eV (1.0 perpendicular to the ab plane, 1.0 along b and 0.6 along a), which is too rough to count as a value, and the plasmon gets none either.", "Up to 8 eV, the mean ε₂ of the transitions between bands has a local peak of 16 at 3.5 eV. It is already over 1 at 0.3 eV, the lowest energy that is looked at, so no onset is given.", "At 633 nm, depending on the polarisation, the reflectance runs from 35 to 39%, a contrast of 4 points.", "Between 0.5 and 5 eV, a small sphere of it in water absorbs with its most prominent peak at 1.04 eV, where its cross-section for each volume is 4.1 μm² per μm³ and ε is 7.5 + 6.3i for the polarisation that absorbs most. By 5 eV that cross-section has risen further, to 54. The sphere's plasmon needs ε₁ near −3.5 and a small ε₂.", "From 4.26 eV to 4.64 eV, ε₁ is negative for one polarisation and positive for another. But to count as hyperbolic it has to be larger in size than ε₂ in both, and no such range is 0.05 eV wide. Within that stretch it comes nearest at 4.52 eV, where ε is −1.8 + 16i perpendicular to the ab plane and 1.3 + 12i along a.", "The remaining notes are on the crystal's structure and ground state.", "The magnetic order is undecided, since the lowest states are too close to rank with confidence.", "r²SCAN puts europium's filled 4f states too high, which often closes a gap, and then makes its magnetic order unreliable. In that functional the crystal's electrons nearly fill whole bands, so the real one may well be a semiconductor.", "r²SCAN+rVV10 can choose the wrong magnetic order in a metal."]}, "run_times": {"this_property": ["r²SCAN+rVV10 single point with independent-particle optics (14 atoms, 320 k-points, 278 bands, k·p interpolation between the k-points, spin-polarised): 5.4 min on 16 vCPUs (AMD EPYC)."]}}